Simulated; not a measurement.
{"formula": "CuBO2", "space_group": "I-42d", "property": "point defect", "of": {"defect": "B vacancy"}, "method": {"name": "HSE06 supercell at one k-point, with the atoms held where r²SCAN left them after a search in PBEsol, and corrected for its size", "program": "VASP 6.6.1, with our DFT code for the band gap and the permittivities, and pydefect 0.10.1 for the correction"}, "notes": ["Charges from +1 to −3 were calculated, in a supercell of 104 atoms whose images lie 9.7 Å apart. There, at one mean-value k-point, away from Γ, VASP relaxed 20 defect structures with PBEsol, and then, with r²SCAN, the best at each charge that the defect held. A relaxation stops, often at its first step in the second functional, once it is predicted to gain under 4 meV more in the first or 8 meV in the second, and that gain is counted. One that runs out of steps may have up to 50 meV left. The size correction (after Kumagai and Oba) uses a static permittivity of 9.9 to 11.2 by axis.", "The remaining notes are on the crystal's structure and ground state.", "r²SCAN binds monovalent Cu in oxides too weakly against divalent Cu and the metal, by about 0.1 eV for each Cu atom in our test against measurement. So it makes Cu₂O unstable against CuO and Cu, though the real one is stable.", "r²SCAN puts Cu's and Ag's filled d levels too high, so such a compound's gap is typically 0.8 to 1.5 eV too narrow, and can close."], "caution": "Some of these results are doubtful; see the notes after them.", "structure": {"cell": {"a": 4.326, "c": 6.856}, "sites": [["Cu", "4a", 0, 0, 0], ["B", "4b", 0, 0, 0.5], ["O", "8d", 0.3694, 0.25, 0.125]], "relaxed_in": "r²SCAN", "starting_structure": "a guess, made by putting other elements into a known structure and scaling its cell"}, "values": {"host_band_gap_eV": 2.9, "stable_charges": null, "transition_levels": [{"charges": "0/-1", "above_valence_band_eV": null, "below_conduction_band_eV": null}, {"charges": "-1/-2", "above_valence_band_eV": null, "below_conduction_band_eV": null}, {"charges": "-2/-3", "above_valence_band_eV": 1.79, "below_conduction_band_eV": 1.11}]}, "ground_state": {"method": "r²SCAN", "program": "our DFT code", "energy_above_hull_meV_per_atom": 232, "magnetic_order": "none"}, "notes_on_the_results": {"notes": ["VASP then ran HSE06 on four of the defect's structures and on the perfect cell, with the atoms held. Those are the states that were stable in r²SCAN or might become so, and the hybrid hasn't tested any other charge. The valence-band top is the perfect cell's highest level, moved by r²SCAN's step from its k-point to the true top, and the gap of 2.9 eV is HSE06's by our DFT code.", "At a charge of −1 it was run only without spin, and against the next charge, which has spin, HSE06 puts it over 1 eV higher than r²SCAN does. So a lower state there, or another stable charge, may have been missed, and its levels aren't settled.", "As the Fermi level rises through the gap, the defect's charge seems to go from 0 to −1, then −2, then −3. (0/−1) isn't settled: at a charge of 0, its hole might trap itself in so polar a crystal, and no distortion that would trap it was calculated. (−1/−2) isn't settled, and came out 0.49 eV above the valence-band top and 2.41 eV below the conduction-band bottom. (−2/−3) lies 1.79 eV above the valence-band top and 1.11 eV below the conduction-band bottom. It isn't known whether the defect can turn positive.", "Counting from the valence-band top, the study from r²SCAN's energies, in the same gap, has (0/−1) not settled; (−1/−2) at 1.77 eV; (−2/−3) at 2.55 eV.", "At a charge of −3, its 4 nearest O (at first 1.49 Å away) move about 0.3 Å outwards. At a charge of −2, with one unpaired electron and 59% of the atoms' spin on one Cu, its 4 nearest O (at first 1.49 Å away) move about 0.3 Å outwards. At a charge of −1, its 4 nearest O (at first 1.49 Å away) move about 0.25 Å outwards.", "At a charge of +1 at least one starting structure didn't settle, or rearranged the whole cell, and is left out. At a charge of −1 or above, the vacancy's holes can bond the anions around it in many ways. So further starting structures brought those anions together, or moved one towards the empty site. The most promising new structures, if any, were also relaxed in r²SCAN, and count where it finds them clearly lower. A still lower one isn't ruled out.", "HSE06 often makes so wide a gap too narrow, by a few tenths of an eV or, in the widest, by over 2 eV, so levels may lie further from one edge or both than is given, and one just inside the true gap may be missed."], "on_the_method": {"known_error": "This sort of defect wasn't checked systematically, but donors' levels deeper than 0.1 eV were 0.3 eV from measured ones on average, and anion vacancies' 0.5 eV."}}, "run_times": {"this_property": ["Our DFT code, r²SCAN single point (8 atoms, 128 k-points): 5 s on 4 vCPUs (AMD EPYC).", "Our DFT code, HSE06 single point with band energies (8 atoms, 245 k-points, bands at 1 k-point): 13 min on 16 vCPUs (AMD EPYC).", "Our DFT code, r²SCAN single point with band energies (8 atoms, 7×7×7 k-mesh, bands at 4 k-points): 8 s on 4 vCPUs (AMD EPYC).", "Our DFT code, r²SCAN DFPT Γ-point phonons, permittivity and Born charges with their ground state (8 atoms, 7×7×7 k-mesh, further k-points of its own for the field's response): 22 s on 16 vCPUs (AMD EPYC).", "pydefect, finite-size charge corrections, 31 runs: 2 to 6 s each on 4 vCPUs, summing to 86 s.", "Its runs, timed or not, include those on the perfect crystal, and the semilocal search for the defect's structures."]}}